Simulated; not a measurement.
{"formula": "CuSiO3", "space_group": "Pmma", "property": "surface energy and band edges", "of": {"face": "(0 0 1)", "termination": "O (out of SiO), with Si (out of SiO) at 0.87 Å and 2 O at 1.78 Å beneath it as cut"}, "method": {"name": "r²SCAN+rVV10 on a slab, with HSE06 for the band edges that are marked so", "program": "dft", "known_error": "Magnets with a gap are untested, and on ten faces of other crystals ionisation energies were on average 0.8 eV too low in r²SCAN and 0.4 eV off in HSE06, and up to 1.7 and 1.1 too low."}, "notes": ["The slab was started in the crystal's magnetic order, and no other was tried at the face.", "The band edges are the crystal's own, and leave out the face's states in the gap.", "Layers, chains or molecules can stay where the learned potential left them, with forces under the limit, so the outer atoms' moves are unsure.", "The moments are sizes, for each element's outermost atoms, however deep those lie. Each is within a sphere whose radius is about 0.4 of its atom's shortest bond, so a change in that bond at the face changes the value by that alone.", "The cut isn't flat, but goes round some atoms.", "The cut breaks no bond between nearest neighbours.", "The slab's atoms weren't shaken in DFT, so any distortion that orders the orbitals at the face may have been missed. In our tests with a U on six faces whose ions have a choice of orbitals, shaking lowered two surface energies, by 12 and 23%.", "The slab is bare and stoichiometric. A learned potential (PET-OMat) chose its cut and starting positions, from which r²SCAN+rVV10 relaxed it, with its middle held. A reconstruction may have been missed.", "The remaining notes are on the crystal's structure and ground state.", "A non-collinear magnetic order, of which none was calculated, may be lower.", "Without a U, the gap in r²SCAN+rVV10 of a compound with moments on an open d shell can be several times too narrow.", "r²SCAN+rVV10 can choose the wrong magnetic order, or give one to a crystal that really has none."], "values": {"surface_energy_J_per_m2": 0.31, "cleavage_energy_meV_per_A2": 39.2, "ionisation_energy_eV": 6.88, "electron_affinity_eV": 5.12, "ionisation_energy_hse06_eV": 8.17, "electron_affinity_hse06_eV": 3.84, "gap_at_face_eV": 1.61, "filled_surface_states_above_valence_top_eV": 0.15, "tensile_surface_stress_averaged_over_directions_N_per_m": 0.1, "outer_atoms_move_out_from_slab_middle_A": {"O": -0.01}, "moment_within_spheres_of_topmost_atoms_μB": {"Cu": 0.71}, "their_moment_within_spheres_in_the_crystal_μB": {"Cu": 0.71}}, "structure": {"cell": {"a": 8.579, "b": 2.833, "c": 4.612}, "sites": [["Cu", "2a", 0, 0, 0], ["Si", "2f", 0.25, 0.5, 0.4125], ["O", "2e", 0.25, 0, 0.6014], ["O", "4j", 0.0938, 0.5, 0.2165]], "relaxed_in": "r²SCAN+rVV10", "starting_structure": "a calculated one from the Materials Project", "slab": {"atoms": 200, "thickness_A": 23.1, "surface_cell": {"a": 8.58, "b": 11.33, "gamma": 90.0}}}, "ground_state": {"method": "r²SCAN+rVV10", "program": "dft", "energy_above_hull_meV_per_atom": 56, "magnetic_order": "antiferromagnetic"}, "notes_on_the_results": {"notes": ["The remaining notes are on the crystal's structure and ground state.", "An estimate puts this formula's other structure higher. It rests on a stored DFT result in the DFT code's r²SCAN, shifted by a fit to the scale of the DFT code's r²SCAN+rVV10. Only the shift depends on a structure that a learned potential relaxed."]}, "run_times": {"this_property": ["The learned potential PET-OMat, first guess at the structure, which DFT may not use (40 atoms): 9 s on 4 vCPUs (Intel Xeon).", "The learned potential PET-OMat, screening and relaxations of candidate slabs, 2 runs: 3.5 min (at most 96 atoms, 2 faces) and 16 min (at most 200 atoms, 9 faces) on 16 vCPUs (AMD EPYC).", "r²SCAN+rVV10 relaxation in a fixed cell (120 atoms, 4 k-points, spin-polarised, cell with vacuum, 5 steps): 15 min on 16 vCPUs (AMD EPYC).", "r²SCAN+rVV10 relaxation in a fixed cell (200 atoms, 4 k-points, spin-polarised, cell with vacuum, 2 steps): 7.8 min on 32 vCPUs (AMD EPYC).", "r²SCAN+rVV10 single point, 3 runs (spin-polarised): from 20 s (40 atoms, 36 k-points) to 5.7 min (120 atoms, 6 k-points, cell with vacuum) on 16 vCPUs (AMD EPYC), summing to 9.9 min.", "r²SCAN+rVV10 single point (200 atoms, 6 k-points, spin-polarised, cell with vacuum): 8.3 min on 32 vCPUs (Intel Xeon).", "r²SCAN+rVV10 single point with band energies (200 atoms, 6 k-points, bands at 14 k-points, spin-polarised, cell with vacuum): 18 min on 32 vCPUs (AMD EPYC).", "r²SCAN+rVV10 single point with band energies (40 atoms, 3×3×3 k-mesh, bands at 1 k-point, spin-polarised): 20 s on 16 vCPUs (AMD EPYC).", "HSE06 single point with band energies (40 atoms, 3×3×3 k-mesh, bands at 2 k-points, spin-polarised): 3.3 min on 32 vCPUs (AMD EPYC).", "HSE06 single point (120 atoms, 4 k-points, spin-polarised, cell with vacuum): 2.0 h on 32 vCPUs (AMD EPYC).", "Together these used 96 vCPU-hours."]}}